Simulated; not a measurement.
{"formula": "YPd5In2", "space_group": "I4/mmm", "property": "Bader charges", "method": {"name": "r²SCAN, with Bader's analysis of the density", "program": "our DFT code", "known_error": "In our tests on over 100 crystals, our DFT code's and VASP's mean charges of an element differed by 0.01 e in the median, and by about 0.3 e at most, in perchlorates, where our DFT code's match a calculation with all the electrons."}, "notes": ["A Bader charge is not an oxidation state: in a salt it's usually smaller, and in an alloy it also counts how the atoms share the space.", "Our own script averages the atoms' charges, and gives any maximum of the density on a bond between two like atoms of a non-metal or metalloid to those atoms.", "Electrons between the atoms, as in an electride, count as an atom's unless the density has a maximum there."], "structure": {"cell": {"a": 4.25, "c": 15.381}, "sites": [["Y", "2a", 0, 0, 0], ["Pd", "2b", 0, 0, 0.5], ["Pd", "8g", 0, 0.5, 0.1312], ["In", "4e", 0, 0, 0.2547]], "relaxed_in": "r²SCAN", "starting_structure": "a calculated one from the Alexandria database"}, "values": {"mean_charges_e": {"Y": 1.76, "Pd": -0.6, "In": 0.61}, "mean_basin_volumes_Å3": {"Y": 13.7, "Pd": 18.8, "In": 15.6}}, "ground_state": {"method": "r²SCAN", "program": "our DFT code", "energy_above_hull_meV_per_atom": 21, "magnetic_order": "none"}, "run_times": {"this_property": ["Our DFT code, r²SCAN single point with Bader charges (8 atoms, 800 k-points): 20 s on 4 vCPUs (AMD EPYC)."]}}